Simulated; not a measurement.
{"step": "CH2CC* → CHCC* + H*", "face": "ScSi(010)", "about": "Part of a network of reactions for the thermal atomic layer deposition of ScSi on itself. The slab was cut from the crystal at rev-vdW-DF2's lattice (a = 3.975, b = 9.870, c = 3.658 Å), and is 7.6 Å thick, with its lowest 50% of atoms held and Sc and Si outermost. In rev-vdW-DF2 it had the lowest surface energy of 26 endings of 9 low-index faces that aren't polar, each in its smallest cell, at chemical potentials midway between those of the film's equilibria with its two neighbouring solids. In rev-vdW-DF2's tests of this slab with Cl, CO and an adatom, a finer k-mesh than the energies' moved an energy of adsorption by up to 0.01 eV (0.6%), a wider cell (where the site was the same) by 0.007 eV (0.3%), and more held layers by 0.02 eV (1.1%), where the percentages are of those energies' mean size. Its low work function can bring the program's warning of density in the vacuum, but 7.5 Å more vacuum moved the energies of HN(CH₃)₂, CH₃ and Br by at most 0.001 eV (0.1% of their binding).", "method": "Plane-wave PAW DFT in our DFT code. rev-vdW-DF2 made the structures and vibrations, from starts that learned potentials proposed, and r²SCAN+rVV10, optB88-vdW and RPBE are single points on those structures. optB88-vdW is close kin to rev-vdW-DF2, so their agreement shows little, and RPBE has no dispersion, so it binds large fragments too weakly. A star marks what is adsorbed. Each fragment is alone in its cell on a clean face, where a film that grows is crowded and rough. Energies are electronic, with no zero-point energy unless they say so. The slab is Sc32Si32, with its lowest 32 atoms held, in a cell of 1.16 nm² by 25 Å, with a dipole correction. Its k-mesh is 2×2 shifted for structures and 3×3 for energies, which are extrapolated from a Gaussian smearing of 0.2 eV. Each energy had a search for lower electronic states. rev-vdW-DF2's also tested for a magnet, and the other methods have spin only where it found one. Wavenumbers are with the slab held still, so by the reduced mass the stretch of a bond to one of its atoms is too low, by up to about half where that atom is much the lighter. Reactants and products are each at their lowest found, and apart, from runs that aren't among those timed here. Atoms count as bonded within 1.22 times the sum of their covalent radii plus 0.1 Å, and hollows of different stacking aren't told apart.", "search": "The learned potential PET-MAD began 18 scans and 40 guesses with the bonds half made, and refined the lowest, which it also tried at 24 other places. Another learned potential climbed from 32 copies of the lowest tops. DFT tried 4 of the lowest paths, and a lower one may exist. Moves between sites and conformers are taken to be faster than the step. One calculator jumped between all these structures, which is the likely cause of any warning on its trajectory's energy.", "known_errors": ["Against 15 barriers of small molecules on Ru, Rh, Ir and NiAl, derived from measurements (three are those of functionals that match molecular beams, one of them RPBE), the mean absolute error was 0.41 eV (46% of the mean size) in rev-vdW-DF2, 0.50 (55%) in r²SCAN+rVV10, 0.35 (39%) in optB88-vdW and 0.16 (18%) in RPBE. On average rev-vdW-DF2 put the 7 from the gas 0.56 eV (77%) too low, the 5 splittings on the surface 0.29 eV (31%) too low and the 3 recombinations 0.28 eV (22%) too high. In rev-vdW-DF2, 29 differences between them of over 0.2 eV (0.87 on average) were 58% off, and 86% had the right sign. So rev-vdW-DF2 missed our pass mark (0.2 eV and 25%, with differences under 50% off and 85% right in sign). RPBE met it. Trends between faces are barely tested. No measured case had a halogen, a precursor or a large ligand, or was on Mo or a silicide.", "A random 162 steps were searched again on PET-MAD alone, about three times as hard and from another seed. In rev-vdW-DF2 its top was over 0.1 eV lower (about 14% of a typical barrier) in 24, and that much higher in 11. Only 10 of the lower ones were converged saddles that lead to the products, and those were at most 0.5 eV lower.", "As a test of the program alone, VASP made r²SCAN+rVV10 single points on the same structures for 1099 steps of smaller fragments without spin. Its barriers differed from our DFT code's by a mean 0.004 eV (0.6% of their mean size), and by at most 0.03."], "outcome": "The top is a saddle that was converged on DFT's forces, with a negative curvature along its mode. DFT relaxations from its two sides gave the structures before and after it. Those could stop at 0.05 eV/Å, so either may be a shelf and no true minimum.", "top_above_the_reactants_eV": {"rev-vdW-DF2": 1.22, "r²SCAN+rVV10": 1.3, "optB88-vdW": 1.25, "RPBE": 1.36, "range": "0.14 eV, 11% of their mean size (0.08 eV without RPBE)"}, "reaction_energy_eV": {"rev-vdW-DF2": 0.2, "r²SCAN+rVV10": 0.18, "optB88-vdW": 0.17, "RPBE": 0.29, "range": "0.12 eV, 57% of their mean size (0.03 eV without RPBE)", "signs": "agree"}, "rates": {"about": "By transition-state theory, at kT/h over the highest in free energy of the top and the two sides, with no tunnelling, diffusion or count of equivalent paths. Where two fragments meet, a constant is per site, and is to be multiplied by both coverages. The adsorbate's atoms vibrate harmonically on a rigid slab, with imaginary modes and those under 50 cm⁻¹ raised to that, which understates the entropy of what is loosely bound.", "°C": [200, 300, 400], "forward": {"rev-vdW-DF2_zero_point_change_to_the_top_eV": -0.18, "rev-vdW-DF2_prefactor_over_the_top_at_300_°C_per_s": "1.2e+13", "log10_rate_constant_per_s": {"rev-vdW-DF2": [1.9, 4.0, 5.4], "r²SCAN+rVV10": [1.0, 3.2, 4.8], "optB88-vdW": [1.6, 3.7, 5.2], "RPBE": [0.5, 2.7, 4.3], "range": [1.4, 1.3, 1.1], "range_without_RPBE": [0.9, 0.8, 0.6]}}, "backward": {"rev-vdW-DF2_zero_point_change_to_the_top_eV": -0.02, "rev-vdW-DF2_prefactor_over_the_top_at_300_°C_per_s": "8.2e+12", "log10_rate_constant_per_s": {"rev-vdW-DF2": [2.3, 4.1, 5.5], "r²SCAN+rVV10": [1.1, 3.2, 4.7], "optB88-vdW": [1.6, 3.6, 5.0], "RPBE": [1.7, 3.7, 5.1], "range": [1.2, 0.9, 0.8], "range_without_RPBE": [1.2, 0.9, 0.8]}}}, "in_rev-vdW-DF2": {"apart": {"CH2CC*": "C to 3 Sc and 1 Si; C to 2 Sc; C to 1 Sc", "CHCC*": "C to 2 Sc and 1 Si; C to 2 Sc (×2)", "H*": "H to 2 Sc"}, "along_the_path": {"before": {"eV_against_the_top_on_the_structures_mesh": -1.23, "parting_C3–H5_Å": 1.1, "bonded": "C to 3 Sc and 1 Si; C to 2 Sc; C to 1 Sc"}, "top": {"eV_against_the_top_on_the_structures_mesh": 0.0, "parting_C3–H5_Å": 1.73, "bonded": "C to 3 Sc and 1 Si; C to 2 Sc (×2); H to 1 Sc"}, "after": {"eV_against_the_top_on_the_structures_mesh": -0.61, "parting_C3–H5_Å": 3.02, "bonded": "C to 2 Sc and 1 Si; C to 2 Sc (×2); H to 2 Sc"}}, "at_the_top": {"bonds_to_the_slab_Å": {"C1–Si(s)": [1.91], "C1–Sc(s)": [2.3, 2.64, 2.79], "C2–Sc(s)": [2.38, 2.65], "C3–Sc(s)": [2.37, 2.62], "H5–Sc(s)": [1.91]}, "own_bonds_Å": {"C1–C2": 1.36, "C2–C3": 1.31, "C3–H4": 1.08}, "bader_charge_e": -2.22, "bader_charges_e": {"C1": -1.17, "C2": -0.48, "C3": -0.31, "H4": 0.09, "H5": -0.34}, "work_function_eV": {"clean": 2.93, "with_it": 3.18}, "d_band_centre_of_the_bonded_atoms_when_clean_eV": 1.38, "largest_move_of_a_slab_atom_Å": 0.43, "wavenumbers_cm-1": "831i 152 175 189 308 383 449 466 558 568 908 1102 1349 1679 3164", "structure_Å": "C1 0.00 0.00 1.01; C2 0.64 -0.98 1.70; C3 1.59 -1.83 2.00; H4 1.78 -2.53 2.81; H5 3.24 -1.76 1.47; Si(s) -0.02 -0.45 -0.85; Sc(s) -0.21 2.09 0.08; Sc(s) -2.58 -0.43 0.05; Sc(s) 2.48 -0.51 0.25; Sc(s) 0.27 -3.06 0.10"}}, "run_times": ["a search for a fragment's poses with the learned potential PET-MAD (69 atoms): 369 s on 16 vCPUs (AMD EPYC).", "a search for a step's saddles with the learned potential PET-MAD (69 atoms): 546 s on 16 vCPUs (AMD EPYC).", "rev-vdW-DF2 search for a saddle and its ends in our DFT code, with the learned potential PET-MAD choosing the steps, 2 runs (69 atoms): 642 to 717 s each on 16 vCPUs (AMD EPYC).", "rev-vdW-DF2 relaxation of a slab in our DFT code (64 atoms): 66 s on 16 vCPUs (Intel Xeon).", "rev-vdW-DF2 single point on a slab in our DFT code, with a search for lower electronic states, 3 runs (64 to 69 atoms): 26 to 327 s each on 16 vCPUs (AMD EPYC, Intel Xeon).", "r²SCAN+rVV10 single point on a slab in our DFT code, with a search for lower electronic states, 2 runs (64 to 69 atoms): 99 to 104 s each on 16 vCPUs (AMD EPYC).", "optB88-vdW single point on a slab in our DFT code, with a search for lower electronic states, 2 runs (64 to 69 atoms): 34 to 55 s each on 16 vCPUs (AMD EPYC).", "RPBE single point on a slab in our DFT code, with a search for lower electronic states, 2 runs (64 to 69 atoms): 38 to 48 s each on 16 vCPUs (AMD EPYC, Intel Xeon).", "searches for saddles and their ends with a learned potential, and not DFT (69 atoms): 21 s on one shared H100.", "rev-vdW-DF2 force constants of an adsorbate by finite differences in our DFT code (69 atoms): 312 s on 16 vCPUs (AMD EPYC)."]}